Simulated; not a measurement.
{"formula": "CaAg2Au4Ge", "space_group": "R-3m", "property": "relaxed structure and formation energy", "method": {"name": "r²SCAN", "program": "dft", "known_error": "On alloys and other crystals with few anions or none in our tests, it missed measured formation enthalpies by 0.05 eV per atom and volumes by 1.5% on average. Its competing phases and elements may have used any of our builds. Put on one zero, their energies agreed within 0.13 meV per atom in nine of ten, but about one magnetic run in fifty ended in another state."}, "notes": ["A learned potential took the relaxation's first steps, and DFT finished it. No distortion of lower symmetry was looked for, except any that an order of spins or orbitals brings, so the crystal may be unstable against one.", "The values with spin–orbit coupling rest on a further run, with no atom moved. All the others leave it out.", "The hull is built from a list of measured and predicted phases of these elements, in the same method. Most of those were relaxed by a learned potential and then loosely by DFT, which in a few left the potential's cell as it was.", "In our tests the cohesive energies of 22 transition metals missed by 0.4 eV per atom on average, and a compound carries its elements' errors in proportion.", "The states at the Fermi level are averaged over about 0.1 eV.", "A label such as Au1 counts that element's sites, in the structure's order.", "The formation energy is relative to fcc Ca, fcc Ag, fcc Au and diamond Ge.", "Our list of phases has no other structure of this formula, so none was compared."], "caution": "Some of these results are doubtful; see the notes after them.", "structure": {"cell": {"a": 4.776, "c": 22.931}, "sites": [["Ca", "3a", 0, 0, 0], ["Ag", "6c", 0, 0, 0.2586], ["Au", "6c", 0, 0, 0.1332], ["Au", "6c", 0, 0, 0.3863], ["Ge", "3b", 0, 0, 0.5]], "relaxed_in": "r²SCAN", "before_relaxation": {"source": "a calculated one from the Alexandria database", "space_group": "R-3m", "cell": {"a": 4.82, "c": 23.232}, "sites": [["Ca", "3a", 0, 0, 0], ["Ag", "6c", 0, 0, 0.2572], ["Au", "6c", 0, 0, 0.1319], ["Au", "6c", 0, 0, 0.3851], ["Ge", "3b", 0, 0, 0.5]]}}, "values": {"formation_energy_eV_per_atom": -0.21, "energy_above_hull_meV_per_atom": 140, "cohesive_energy_eV_per_atom": 3.38, "band_gap_eV": 0.0, "states_at_fermi_level_per_eV_per_atom": 0.24, "unenhanced_sommerfeld_coefficient_mJ_per_K2_per_mol_of_atoms": 0.57, "density_g_per_cm3": 12.28, "volume_Å3_per_atom": 18.88, "magnetic_order": "none", "formation_energy_with_spin_orbit_eV_per_atom": -0.202, "band_gap_with_spin_orbit_eV": 0.0, "states_at_fermi_level_with_spin_orbit_per_eV_per_atom": 0.24, "dimensions_of_bonding": 3, "is_polar": false, "nearest_neighbours_Å": {"Au–Ge": 2.61, "Ag–Au": 2.8, "Ca–Au": 3.01}, "neighbours": {"Ca": "8 Au (6 at 3.01 and 2 at 3.05 Å) and 6 Ag at 3.25 Å", "Ag": "8 Au at 2.80 to 3.07 Å and 3 Ca at 3.25 Å", "Au1": "3 Ge at 2.86 Å, 4 Ag (1 at 2.88 and 3 at 3.07 Å), 1 Ca at 3.05 Å and 6 Au (3 at 3.16 and 3 at 3.31 Å)", "Au2": "1 Ge at 2.61 Å, 4 Ag (3 at 2.80 and 1 at 2.93 Å), 3 Ca at 3.01 Å and 3 Au at 3.31 Å", "Ge": "8 Au (2 at 2.61 and 6 at 2.86 Å) [cube]"}, "shortest_distances_of_other_pairs_Å": {"Ag–Ge": 3.47}, "lowest_mixture_of_other_formulas": [{"formula": "Ag4Au3", "space_group": "Immm", "share_of_atoms": 0.438, "formation_energy_eV_per_atom": -0.074, "structure_is_from": "Alexandria"}, {"formula": "Ca3Au9Ge2", "space_group": "Pnnm", "share_of_atoms": 0.438, "formation_energy_eV_per_atom": -0.557, "structure_is_from": "the Materials Project"}, {"formula": "CaAuGe", "space_group": "Pnma", "share_of_atoms": 0.094, "formation_energy_eV_per_atom": -0.788, "structure_is_from": "the Materials Project"}, {"formula": "Ge", "share_of_atoms": 0.031}], "energy_above_that_mixture_meV_per_atom": 140}, "notes_on_the_results": {"notes": ["In a separate calculation of its elastic constants at 0 K, a strain lowered the structure's energy, so it came out mechanically unstable. These values are for it undistorted.", "No lower state came from starting with parallel spins."]}, "run_times": {"relaxation_and_ground_state": ["The learned potential PET-MAD, first guess at the structure, which DFT may not use (8 atoms): 11 s on 4 vCPUs (AMD EPYC).", "r²SCAN single point, 5 runs (8 atoms): from 8 s (256 k-points, light settings) to 19 s (256 k-points, spin-polarised, light settings) on 4 vCPUs, summing to 69 s.", "r²SCAN relaxation (8 atoms, 256 k-points, 5 steps): 20 s on 4 vCPUs (Intel Xeon).", "r²SCAN single point with band energies (8 atoms, 320 k-points, bands at 154 k-points): 10 s on 16 vCPUs (AMD EPYC).", "r²SCAN single point with density of states (8 atoms, 108 k-points, 864-point k-mesh for the density of states): 18 s on 4 vCPUs (Intel Xeon).", "r²SCAN+SOC single point with density of states (8 atoms, 108 k-points, 864-point k-mesh for the density of states): 14 s on 16 vCPUs (AMD EPYC).", "Together these used 14 vCPU-minutes."]}}